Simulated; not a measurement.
{"formula": "Fe8Co", "space_group": "I4/mmm", "property": "magnetic moments under pressure", "method": {"name": "r²SCAN, from cells of slightly less and more volume with the shape and atoms relaxed, at 0 K", "program": "dft", "known_error": "In our tests of r²SCAN on three strongly magnetic metals, the net moment's fall with pressure was within 12% of the measured one in two of them, but three times too small in YFe₂, and in 29 crystals whose d ln m/d ln V was 1 or more, another meta-GGA found no magnetic order in half, and typically differed by a factor of two in the rest."}, "notes": ["The remaining notes are on the crystal's structure and ground state.", "r²SCAN puts the magnetic metals Cr, Fe and Co too low in energy beside many of their compounds, so one that has been made can seem unstable, most of all where that element is among its competing phases.", "r²SCAN can give a metal moments that are too large, or that the real one lacks, and can choose the wrong order."], "caution": "Some of these results are doubtful; see the notes after them.", "structure": {"cell": {"a": 8.588, "c": 2.843}, "sites": [["Fe", "8h", 0.3355, 0.3355, 0], ["Fe", "8i", 0.3344, 0, 0], ["Co", "2a", 0, 0, 0]], "relaxed_in": "r²SCAN", "starting_structure": "a calculated one from the Alexandria database"}, "values": {"log_moment_slope_with_log_volume": 0.51, "hydrostatic_bulk_modulus_GPa": 182}, "ground_state": {"method": "r²SCAN", "program": "dft", "energy_above_hull_meV_per_atom": 2, "magnetic_order": "ferromagnetic"}, "notes_on_the_results": {"notes": ["With 2% less and more volume (steps of 0.02 in ln V), and the shape and atoms relaxed, in the same magnetic order, the pressure changes by +3.66 and −3.62 GPa, which is a bulk modulus of 182 GPa. Each 1% of volume changes a by 0.37% and c by 0.26%.", "The integral of the spin density's size, which is 2.88 μB per atom, changes by −1.17% when squeezed and by +0.87% when stretched, so d ln m/d ln V is 0.51. The net moment changes by −0.229 and +0.131 μB per formula unit.", "Its elastic constants didn't settle whether the structure is mechanically stable, and these results are for it with its symmetry kept."]}, "run_times": {"this_property": ["r²SCAN relaxation in a fixed cell, 7 runs (9 atoms, 768 k-points, spin-polarised): from 16 s to 27 s (both of those: 3 steps) on 16 vCPUs (AMD EPYC), summing to 2.3 min."]}}